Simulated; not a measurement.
{"formula": "GaCrBr2F", "space_group": "P4/mmm", "property": "relaxed structure and formation energy", "method": {"name": "r²SCAN+U (U = 1 eV on Cr)", "program": "dft", "known_error": "On oxides and halides with a U in our tests, it missed measured formation enthalpies by 0.03 eV per atom and volumes by 1% on average. Its competing phases and elements may have used any of our builds. Put on one zero, their energies agreed within 0.13 meV per atom in nine of ten, but about one magnetic run in fifty ended in another state."}, "notes": ["A learned potential took the relaxation's first steps, and DFT finished it. No distortion of lower symmetry was looked for, except any that an order of spins or orbitals brings, so the crystal may be unstable against one.", "The hull is built from a list of measured and predicted phases of these elements, in the same method. Most of those were relaxed by a learned potential and then loosely by DFT, which in a few left the potential's cell as it was.", "The energies of the metals with a U, and of O₂, F₂ and Cl₂, each have a shift that is fitted to measured formation enthalpies.", "In our tests on fluorides of Cr and Co, the method favoured the metal's higher valence by about 0.2 eV per metal atom, which bears on the energy above the hull.", "The states at the Fermi level are averaged over about 0.1 eV.", "Our list of phases has no other structure of this formula, so none was compared.", "r²SCAN+U can choose the wrong magnetic order, or give one to a crystal that really has none."], "caution": "Some of these results are doubtful; see the notes after them.", "values": {"formation_energy_eV_per_atom": -1.271, "energy_above_hull_meV_per_atom": 107, "band_gap_eV": 0.0, "states_at_fermi_level_per_eV_per_atom": 0.09, "unenhanced_sommerfeld_coefficient_mJ_per_K2_per_mol_of_atoms": 0.22, "density_g_per_cm3": 4.35, "volume_Å3_per_atom": 22.92, "magnetic_order": "antiferromagnetic", "kind_of_order_is_decided_in_this_method": true, "net_moment_μB_per_formula_unit": 0.0, "dimensions_of_bonding": 3, "is_polar": false, "nearest_neighbours_Å": {"Cr–F": 1.95, "Cr–Br": 2.71, "Ga–Br": 3.34}, "neighbours": {"Ga": "8 Br at 3.34 Å [GaBr₈ cube]", "Cr": "2 F at 1.95 Å (180° apart) and 4 Br at 2.71 Å [CrF₂Br₄ octahedron]", "Br": "2 Cr at 2.71 Å (180° apart) and 4 Ga at 3.34 Å", "F": "2 Cr at 1.95 Å (180° apart)"}, "shortest_distances_of_other_pairs_Å": {"Ga–Ga": 3.89, "Cr–Cr": 3.89}, "lowest_mixture_of_other_formulas": [{"formula": "CrBr2", "space_group": "C2/m", "share_of_atoms": 0.4, "formation_energy_eV_per_atom": -0.978, "structure_is_from": "the Materials Project"}, {"formula": "CrF3", "space_group": "R-3c", "share_of_atoms": 0.267, "formation_energy_eV_per_atom": -3.044, "structure_is_from": "the Materials Project"}, {"formula": "GaBr2", "space_group": "C2/m", "share_of_atoms": 0.2, "formation_energy_eV_per_atom": -0.872, "structure_is_from": "Alexandria"}, {"formula": "Ga", "share_of_atoms": 0.133}], "energy_above_that_mixture_meV_per_atom": 107}, "structure": {"cell": {"a": 5.428, "c": 3.891}, "sites": [["Ga", "1a", 0, 0, 0], ["Cr", "1d", 0.5, 0.5, 0.5], ["Br", "2e", 0, 0.5, 0.5], ["F", "1c", 0.5, 0.5, 0]], "relaxed_in": "r²SCAN+U (U = 1 eV on Cr)", "before_relaxation": {"source": "a calculated one from the Alexandria database", "space_group": "P4/mmm", "cell": {"a": 5.5, "c": 3.976}, "sites": [["Ga", "1a", 0, 0, 0], ["Cr", "1d", 0.5, 0.5, 0.5], ["Br", "2e", 0, 0.5, 0.5], ["F", "1c", 0.5, 0.5, 0]]}}, "notes_on_the_results": {"notes": ["Through its 8 Br, Ga shares faces with 2 Ga, edges with 4 Ga and 8 Cr, and corners with 8 Ga. Through its 4 Br and 2 F, Cr shares edges with 8 Ga, and corners with 6 Cr (Cr–F/Br–Cr 180°).", "The formation energy is relative to α-Ga, Cr's fitted energy, solid Br₂ and F₂'s fitted energy.", "The Cr ions lie on a symmetry axis and, by a rough count from the net moment, may have their d level partly filled, and no run started from a Jahn–Teller distortion that alternates from ion to ion. So r²SCAN+U could have missed a gap that needs such a distortion, or an order of the orbitals or charges.", "Occupations of the d shells' natural orbitals, out of 1 for each spin, with U = 1 eV on Cr: Cr, majority 0.99 × 3, 0.96, 0.22 and minority 0.13, 0.09, 0.05 × 2, 0.03.", "The electrons with a U may settle in several states, and this is the lowest that a search found in this cell.", "It has no gap, as the valence and conduction bands overlap, by at least 0.25 eV.", "The crystal comes out as a metal with its U, which suits insulators: a U favours moments, and an order of charges or orbitals that would open a gap can be missed."]}, "run_times": {"relaxation_and_ground_state": ["The learned potential PET-OMat, first guess at the structure, which DFT may not use (5 atoms): 9 s on 4 vCPUs (AMD EPYC).", "r²SCAN+U single point, 13 runs (spin-polarised): from 6 s (5 atoms, 72 k-points) to 15 s (10 atoms, 80 k-points, light settings) on 4 vCPUs, summing to 2.2 min.", "r²SCAN+U search for the lowest filling of the orbitals, 2 runs (spin-polarised, light settings): 8 s (5 atoms, 36 k-points) and 8 s (10 atoms, 18 k-points) on 4 vCPUs (Intel Xeon).", "r²SCAN+U relaxation (5 atoms, 300 k-points, spin-polarised, 5 steps): 29 s on 4 vCPUs (Intel Xeon).", "r²SCAN+U relaxation, 2 runs (spin-polarised, 4 steps): 15 s (5 atoms, 784 k-points) and 16 s (10 atoms, 392 k-points) on 16 vCPUs (Intel Xeon).", "r²SCAN+U single point with band energies, 3 runs (10 atoms, 392 k-points, spin-polarised): from 11 s (bands at 31 k-points) to 30 s (bands at 326 k-points) on 16 vCPUs (Intel Xeon), summing to 58 s.", "Together these used 36 vCPU-minutes."]}}